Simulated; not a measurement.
{"formula": "Li8OBr3Cl3", "space_group": "R-3m", "property": "refractive index and optical absorption", "method": {"name": "r²SCAN by independent particles, moved to HSE06's gap, without excitons, local fields, phonons or spin–orbit coupling", "program": "dft", "known_error": "In our tests on 54 crystals with direct gaps over 1.2 eV, it missed the refractive index measured below the gap by 3% on average, while Abbe numbers were about a quarter too high, and absorption near the edge was often only half the measured."}, "notes": ["The remaining notes are on the crystal's structure and ground state.", "The gap in r²SCAN is typically 20 to 30% too narrow, by our tests."], "caution": "Some of these results are doubtful; see the notes after them.", "structure": {"cell": {"a": 7.252, "c": 18.1}, "sites": [["Li", "6c", 0, 0, 0.2564], ["Li", "18h", 0.1273, 0.8727, 0.061], ["O", "3a", 0, 0, 0], ["Br", "9d", 0.5, 0, 0.5], ["Cl", "9e", 0.5, 0, 0]], "relaxed_in": "r²SCAN", "starting_structure": "a calculated one from the Alexandria database"}, "values": {"refractive_index_at_long_wavelengths": 1.69, "electronic_permittivity": 2.84, "refractive_index_at_589_nm": 1.71, "birefringence_at_long_wavelengths": 0.008, "birefringence_at_589_nm": 0.008, "abbe_number": 44, "onset_of_direct_absorption_at_1_per_μm_eV": 5.84, "onset_above_band_gap_eV": 0.29, "onset_of_direct_absorption_at_10_per_μm_eV": 7.38, "direct_absorption_at_589_nm_per_μm": 0, "efficiency_of_an_ideal_solar_cell_0.5_μm_thick_by_direct_absorption_percent": 0.0}, "ground_state": {"method": "r²SCAN", "program": "dft", "energy_above_hull_meV_per_atom": 36, "magnetic_order": "none"}, "notes_on_the_results": {"notes": ["Every transition is moved up by 0.66 eV, which makes the least direct gap 5.55 eV, as in HSE06. That is also its band gap.", "The transition across r²SCAN's least direct gap, at Γ, is weak: its Kane energy 2|p|²/m is 0.87 eV, as a mean over polarisations (1.3 across c and 0.00 along c). That is summed over the 2 transitions within about 0.03 eV of the lowest. The first transition at that point whose mean Kane energy is 1 eV or more lies 1.27 eV higher.", "Some polarisation reaches 1 per μm at 5.71 eV, and at 6.45 eV all of them do, a spread of 0.74 eV. By axis, it is first reached at 5.71 eV across c and 6.45 eV along c.", "Up to 13 eV, the mean ε₂, smoothed by 0.1 eV, has peaks of 5.2 at 9.3 eV and 5.8 at 10.6 eV.", "Spin–orbit coupling, which is left out, narrows the least direct gap by 0.15 eV, and may move the onsets by as much.", "The onsets share the error of HSE06's gap. In our tests on crystals other than halides to which it gave 4 to 6 eV, HSE06 missed 14 measured band gaps by 0.4 eV on average, nearly always too narrow, and 28 edges of absorption by as much, either way."]}, "run_times": {"this_property": ["HSE06 single point with band energies (15 atoms, 25 k-points, bands at 3 k-points): 20 s on 16 vCPUs (Intel Xeon).", "r²SCAN single point with independent-particle optics (15 atoms, 4×4×4 k-mesh, 91 bands, k·p interpolation between the k-points): 69 s on 4 vCPUs (Intel Xeon).", "r²SCAN single point with independent-particle optics (15 atoms, 4×4×4 k-mesh, 1 k-point for the optics, 33 empty bands): 12 s on 4 vCPUs (Intel Xeon).", "Together these used 11 vCPU-minutes."]}}